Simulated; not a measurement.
{"formula": "Li3AgPu2S6", "space_group": "C2/m", "property": "electric field gradients and quadrupole couplings", "method": {"name": "r²SCAN", "program": "dft", "known_error": "In our tests on 74 crystals, none a known magnet or with a U, 83 quadrupole couplings lay typically 10% from the measured ones, but small ones can be far off, and in four salts with nearly degenerate d orbitals Fe's Mössbauer splittings were mostly 1.6 to 3 times too large."}, "notes": ["The gradients are for atoms at rest. Vzz is the tensor's principal value of largest size. A coupling is the size of eQVzz/h, for the isotope's tabulated quadrupole moment Q (Stone, IAEA, INDC(NDS)-0833, 2021). A site's number counts its element's sites in the structure's order.", "Spin–orbit coupling is left out, which can move the gradients at and beside Pu. In our tests it moved some heavy elements' by next to nothing, and Bi's in Bi₂Se₃ by over half.", "The gradients are those of the magnetic state, whose order, uneven filling of the orbitals or slight distortion can give a site a gradient or an asymmetry that the structure's symmetry forbids. Where it makes a site's atoms differ, the largest is given. An NQR line leaves out the hyperfine field of that order, which would split it.", "The remaining notes are on the crystal's structure and ground state.", "A partly filled 5f shell has several states in r²SCAN, and a calculation can end in one that is up to 0.1 eV per atom above the lowest, with another gap and another ranking of the magnetic orders.", "r²SCAN puts the filled 5f levels of plutonium too high and the empty ones too low, so the real gap may be much wider than r²SCAN's.", "r²SCAN can choose the wrong magnetic order, or give one to a crystal that really has none."], "caution": "Some of these results are doubtful; see the notes after them.", "values": {"sites": {"Li1": {"Vzz_1e21_V_per_m2": -0.075, "asymmetry": 0.32, "Vzz_axis": "towards a neighbouring S", "isotope": "7Li", "quadrupole_coupling_size_MHz": 0.072, "highest_NQR_line_MHz": 0.037}, "Li2": {"Vzz_1e21_V_per_m2": 0.032, "asymmetry": 0.21, "Vzz_axis": "at 80° to its shortest bond (to S)", "isotope": "7Li", "quadrupole_coupling_size_MHz": 0.031, "highest_NQR_line_MHz": 0.015}, "Ag": {"Vzz_1e21_V_per_m2": 1.48, "asymmetry": 0.52}, "Pu": {"Vzz_1e21_V_per_m2": null}, "S1": {"Vzz_1e21_V_per_m2": -1.86, "asymmetry": 0.82, "isotope": "33S", "quadrupole_coupling_size_MHz": 3.12, "highest_NQR_line_MHz": 1.72}, "S2": {"Vzz_1e21_V_per_m2": 2.98, "asymmetry": 0.17, "isotope": "33S", "quadrupole_coupling_size_MHz": 5.0, "highest_NQR_line_MHz": 2.51}}}, "structure": {"cell": {"a": 6.694, "b": 11.711, "c": 6.558, "beta": 110.42}, "sites": [["Li", "2a", 0, 0, 0], ["Li", "4g", 0, 0.3371, 0], ["Ag", "2d", 0, 0.5, 0.5], ["Pu", "4h", 0, 0.166, 0.5], ["S", "4i", 0.2362, 0, 0.7583], ["S", "8j", 0.2436, 0.1736, 0.2506]], "relaxed_in": "r²SCAN", "starting_structure": "a calculated one from the Alexandria database"}, "ground_state": {"method": "r²SCAN", "program": "dft", "energy_above_hull_meV_per_atom": 7, "magnetic_order": "ferromagnetic"}, "notes_on_the_results": {"notes": ["In 10²¹ V/m², Vzz comes out as −10.5 (asymmetry 0.54) at Pu. That isn't given as a value, since the f shell may be partly filled, and this calculation can't be relied on for which of its orbitals are filled.", "Where the asymmetry is near 1, Vzz's sign and axis say little.", "The remaining notes are on the crystal's structure and ground state.", "The ground state's moments on plutonium are the spins alone, without the orbital moments that spin–orbit coupling brings. The real moments on plutonium, and their order, may be quite different, or they may vanish."]}, "run_times": {"this_property": ["r²SCAN single point with electric field gradients (12 atoms, 192 k-points, spin-polarised): 48 s on 16 vCPUs (Intel Xeon)."]}}